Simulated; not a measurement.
{"formula": "MnSnF6", "space_group": "R-3", "property": "surface energy and band edges", "of": {"face": "(1 0 -1 4)", "termination": "F, with F at 0.69 Å beneath it as cut"}, "method": {"name": "r²SCAN+U (U = 1.7 eV on Mn) on a slab, with HSE06 for the band edges that are marked so", "program": "dft", "known_error": "Magnets with a gap are untested, and on ten faces of other crystals ionisation energies were on average 0.8 eV too low in r²SCAN and 0.4 eV off in HSE06, and up to 1.7 and 1.1 too low. No slab in those tests had a U."}, "notes": ["The slab was started in the crystal's magnetic order, and no other was tried at the face.", "The moments are sizes, for each element's outermost atoms, however deep those lie. Each is within a sphere whose radius is about 0.4 of its atom's shortest bond, so a change in that bond at the face changes the value by that alone.", "The cut isn't flat, but goes round some atoms.", "The cut breaks 9.8 Mn–F (2.11 Å) bonds per nm², for the two new faces together.", "With a U, the d or f electrons at a face may have several states, and no other was sought.", "The slab is bare and stoichiometric. A learned potential (PET-OMat) chose its cut and starting positions, from which r²SCAN+U relaxed it, with its middle held. A reconstruction may have been missed.", "The values leave out spin–orbit coupling.", "The remaining notes are on the crystal's structure and ground state.", "In our tests on five chlorides and bromides, the gap in r²SCAN with a U was up to 1.5 eV too narrow. We have tested no fluoride, whose gap may be several eV too narrow.", "r²SCAN+U can choose the wrong magnetic order, or give one to a crystal that really has none."], "values": {"surface_energy_J_per_m2": 0.69, "ionisation_energy_eV": 8.12, "electron_affinity_eV": 5.12, "ionisation_energy_hse06_eV": 8.89, "electron_affinity_hse06_eV": 4.81, "gap_at_face_eV": 3.01, "tensile_surface_stress_averaged_over_directions_N_per_m": 0.4, "outer_atoms_move_out_from_slab_middle_A": {"F": 0.02}, "moment_within_spheres_of_topmost_atoms_μB": {"Mn": 4.09}, "their_moment_within_spheres_in_the_crystal_μB": {"Mn": 4.28}}, "structure": {"cell": {"a": 5.291, "c": 14.319}, "sites": [["Mn", "3a", 0, 0, 0], ["Sn", "3b", 0, 0, 0.5], ["F", "18f", 0.0121, 0.3842, 0.2468]], "relaxed_in": "r²SCAN+U (U = 1.7 eV on Mn)", "starting_structure": "a calculated one from the Materials Project", "slab": {"atoms": 48, "thickness_A": 16.9, "surface_cell": {"a": 5.29, "b": 7.75, "gamma": 90.0}}}, "ground_state": {"method": "r²SCAN+U", "program": "dft", "energy_above_hull_meV_per_atom": 0, "magnetic_order": "antiferromagnetic"}, "run_times": {"this_property": ["The learned potential PET-OMat, first guess at the structure, which DFT may not use (16 atoms): 12 s on 4 vCPUs (AMD EPYC).", "The learned potential PET-OMat, screening and relaxations of candidate slabs, 3 runs (at most 96 atoms): from 71 s (1 face) to 8.2 min (14 faces) on 16 vCPUs (AMD EPYC), summing to 12 min.", "r²SCAN+U relaxation in a fixed cell, 6 runs (spin-polarised, cell with vacuum): from 41 s (32 atoms, 12 k-points, 6 steps) to 2.6 min (80 atoms, 8 k-points, 7 steps) on 16 vCPUs (AMD EPYC), summing to 8.1 min.", "r²SCAN+U single point, 12 runs (spin-polarised): from 8 s (16 atoms, 4×4×4 k-mesh) to 1.8 min (80 atoms, 12 k-points, cell with vacuum) on 16 vCPUs (AMD EPYC), summing to 7.2 min.", "r²SCAN+U single point with band energies, 3 runs (spin-polarised, cell with vacuum): from 2.2 min (48 atoms, 16 k-points, bands at 38 k-points) to 4.0 min (80 atoms, 12 k-points, bands at 22 k-points) on 16 vCPUs (AMD EPYC), summing to 8.9 min.", "r²SCAN+U single point with band energies, 2 runs (16 atoms, bands at 1 k-point, spin-polarised): 11 s (24 k-points) and 13 s (36 k-points) on 4 vCPUs (AMD EPYC).", "HSE06 single point with band energies (16 atoms, 24 k-points, bands at 2 k-points, spin-polarised): 31 s on 16 vCPUs (AMD EPYC).", "HSE06 single point, 3 runs (spin-polarised, cell with vacuum): from 14 min (32 atoms, 9 k-points) to 32 min (48 atoms, 6 k-points) on 16 vCPUs (AMD EPYC), summing to 61 min.", "Together these used 26 vCPU-hours.", "These runs were for 3 cuts of its faces together."]}}